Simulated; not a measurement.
{"material": "amorphous SiO₂/largely crystalline HfO₂ with an oxide layer of 75% Ce and 25% Sc", "family": "dipole layers between amorphous silica and largely crystalline hafnia", "design": {"dopant": "Ce", "codopant": "Sc", "share": 25}, "added_cations_1e14_per_cm2": {"Ce": 5.44, "Sc": 1.81}, "method": "Learned potentials made this structure. NEP89 quenched the two films, and PET-MAD relaxed them, and then, with every mass set to 25 u, melted the middle of the stack at 5000 K, held it at 3200 K for 4.5 ps, cooled it to 1400 K in 9 ps and then to 100 K, and relaxed it. r²SCAN at 500 eV (PAW, Γ point, dipole correction) then relaxed it for up to 12 steps, towards 0.12 eV/Å. Atoms tagged 0 stayed where the potentials put them, and those tagged 2 moved as one body. The undoped stacks' and crystalline oxides' values were calculated beforehand in the DFT code, with the same PAW files. A threshold shift is the vacuum step of a blank, which is the same stack with a layer of HfO₂, less this stack's.", "check_against_measurements": "This method missed its check: for six elements, differences between mean shifts were 0.32 V off, where 0.25 was allowed and predicting no change gives 0.44. That supports a large change's direction, and not its size. The other quantities are unchecked. No measured shift was compared for Ce. Measured with Sc alone, in other stacks: −0.05 V for a whole film of its oxide, with fixed charge taken out (Adachi et al., ECS Transactions 11(4), 157, 2007).", "limits": "There is no silicon channel, gate metal or fixed charge, and the layer was put at the interface by hand. The potentials have no explicit long-range electrostatics. PET-MAD's energies favour large dipoles more than r²SCAN's do, so it probably exaggerates differences between layers. The slab's free faces can set its gap. The melt's height is fixed by an assumed volume for each oxide, which the added thickness mostly repeats.", "note": "This is one small glass. Its step scatters from glass to glass by 0.6 to 1.2 V, depending on the layer, so only the mean of many is a prediction. A state's shares are as the DFT code divides it among the atoms, and another division would give other shares.", "zero_of_the_shifts": "The blank only adds HfO₂ to HfO₂, which should shift nothing, yet its vacuum step lies 0.26 ± 0.05 V from that of the stack with no layer, for an unknown cause. So the zero of these shifts is unsure by about that much, and those from the blank were mostly more negative than the measured ones.", "threshold_shift_of_all_cells_V": {"mean": -0.376, "standard_error": 0.057, "cells": 125, "mean_from_the_stack_with_no_layer": -0.111}, "r2SCAN": {"vacuum_step_hafnia_less_silica_eV": -0.504, "slab_gap_eV": 0.897, "highest_filled_state_shares": {"Si": 0.0, "O": 0.95, "Hf": 0.04, "Ce": 0.0, "Sc": 0.0}, "lowest_empty_state_shares": {"Si": 0.0, "O": 0.03, "Hf": 0.0, "Ce": 0.96, "Sc": 0.0}, "threshold_shift_V": -1.409, "largest_force_left_eV_per_angstrom": 0.078, "dopants": {"Ce": {"effective_coordination_number": 5.03, "oxygen_bond_angstrom": 2.243, "share_of_its_oxygens_on_Si": 0.4, "share_of_its_oxygens_on_Hf": 0.56}, "Sc": {"effective_coordination_number": 4.58, "oxygen_bond_angstrom": 2.01, "share_of_its_oxygens_on_Si": 0.5, "share_of_its_oxygens_on_Hf": 0.5}}, "Si_O_Si_bridges": 41, "oxygens_on_one_Si": 14, "O_O_bonds": 0}, "structure_from_the_learned_potentials": {"cell_angstrom": [10.5, 10.5, 29.0], "elements": "Si Si O O O O Si Si O Si Si Si O O Si O O O O O Si Si Si O Si Si O O Si Si O Si O O O O O Si Si O O O O O O O O O O O Si O Si O O O Si O O O Si O O O O O O O O Si Si O O O O O O O O Hf Hf O Hf Hf O O Hf O O Hf Hf O O O Hf O O O O O O O Hf O O Hf Hf Hf Hf O O Hf Hf O O O Hf Hf O O O O O O Hf O O Hf Hf O O O O Hf O O Hf O O O Hf O Hf O O O O O Ce Ce O O O Ce O Ce O O Ce Sc O O Ce O O O Sc", "tags": "01010001011101111101010101100000111011110001101110110101101000011001101012222211222222211221121212121111111222211221222111212212121221111122111111111111111111111111111", "positions_angstrom": [[0.085, 1.847, 6.116], [1.34, 8.514, 9.239], [5.733, 1.923, 8.779], [4.485, 1.801, 11.77], [9.48, 2.924, 5.485], [9.494, 8.159, 6.056], [8.336, 3.964, 6.112], [9.898, 0.852, 15.63], [6.788, 7.422, 5.826], [3.192, 2.606, 11.182], [6.948, 1.743, 9.792], [1.436, 0.202, 11.315], [6.843, 3.628, 5.537], [4.006, 6.325, 16.599], [5.951, 6.286, 13.154], [2.124, 10.428, 12.74], [7.044, 5.557, 9.894], [5.972, 5.073, 17.92], [8.656, 5.58, 6.008], [6.276, 4.826, 12.391], [0.212, 9.227, 6.407], [10.008, 4.773, 10.649], [4.4, 2.756, 8.384], [8.601, 6.145, 16.337], [8.275, 7.118, 6.488], [8.215, 6.696, 9.584], [2.001, 9.786, 10.066], [4.267, 8.167, 5.045], [3.259, 9.254, 5.795], [3.869, 7.798, 8.163], [1.657, 8.867, 5.684], [5.261, 3.991, 5.798], [8.549, 4.201, 18.281], [9.597, 5.797, 9.488], [2.874, 3.696, 12.354], [4.216, 2.88, 5.173], [5.404, 7.189, 11.958], [4.379, 8.181, 11.234], [7.277, 4.586, 11.159], [3.672, 3.245, 9.749], [1.594, 2.156, 5.567], [10.28, 0.24, 5.92], [2.362, 7.375, 8.591], [4.598, 8.027, 9.616], [10.291, 0.011, 11.488], [8.092, 7.309, 8.108], [4.729, 9.677, 11.73], [1.875, 1.727, 10.909], [8.356, 1.503, 9.067], [3.715, 9.208, 7.366], [5.502, 0.536, 11.99], [8.165, 7.765, 10.759], [5.203, 6.975, 5.724], [7.116, 3.03, 10.767], [8.313, 3.641, 7.692], [0.097, 1.089, 14.157], [2.047, 7.609, 13.19], [0.012, 2.103, 7.718], [0.378, 7.812, 10.267], [4.516, 6.73, 7.164], [3.172, 1.799, 5.844], [5.078, 5.465, 5.098], [3.427, 1.845, 7.455], [2.291, 5.993, 13.498], [9.993, 3.332, 9.915], [3.462, 0.288, 5.288], [4.916, 3.97, 7.41], [0.75, 4.158, 14.122], [6.724, 0.544, 10.855], [9.313, 2.744, 8.586], [1.622, 4.639, 12.859], [0.502, 9.185, 8.026], [4.953, 5.696, 14.284], [4.307, 4.238, 22.142], [1.831, 2.483, 23.9], [4.64, 5.988, 23.954], [9.889, 2.481, 23.955], [1.831, 5.986, 23.901], [3.723, 3.541, 15.569], [9.423, 6.137, 18.292], [3.197, 9.485, 22.427], [7.08, 9.487, 23.899], [5.785, 7.734, 23.529], [0.533, 4.23, 23.53], [4.307, 0.736, 22.143], [1.779, 7.736, 21.942], [0.532, 7.732, 23.528], [5.367, 0.3, 17.945], [2.887, 2.436, 20.328], [0.535, 0.731, 23.53], [8.448, 9.484, 22.427], [10.476, 0.656, 18.528], [8.243, 6.055, 20.148], [9.559, 0.732, 22.142], [1.518, 0.787, 19.849], [7.03, 7.732, 21.942], [7.923, 0.47, 18.065], [1.831, 9.483, 23.9], [2.908, 9.5, 20.373], [7.081, 5.987, 23.902], [8.193, 9.481, 20.293], [8.32, 2.9, 13.688], [6.897, 4.306, 19.602], [3.114, 0.845, 15.684], [5.411, 7.774, 18.341], [1.469, 7.642, 19.832], [1.818, 4.176, 19.849], [3.196, 5.987, 22.427], [5.782, 0.734, 23.53], [4.639, 9.484, 23.954], [7.077, 2.483, 23.899], [4.115, 9.377, 18.784], [6.812, 7.729, 19.856], [9.89, 5.982, 23.952], [1.78, 4.234, 21.944], [2.896, 7.742, 18.455], [8.446, 2.481, 22.428], [8.447, 5.982, 22.427], [4.637, 2.488, 23.955], [5.778, 1.851, 15.931], [0.47, 2.746, 19.634], [0.49, 5.774, 19.657], [9.557, 4.23, 22.143], [0.423, 9.405, 20.191], [3.197, 2.487, 22.427], [7.029, 0.734, 21.943], [2.806, 0.494, 18.329], [5.782, 4.236, 23.531], [1.844, 10.268, 14.727], [7.027, 4.236, 21.944], [5.634, 9.549, 20.148], [1.78, 0.737, 21.942], [9.558, 7.733, 22.14], [4.282, 6.043, 18.672], [6.205, 8.84, 15.91], [2.96, 5.969, 20.329], [6.68, 0.821, 19.75], [8.129, 2.353, 20.231], [4.308, 7.736, 22.14], [9.889, 9.482, 23.954], [6.732, 0.13, 16.357], [0.326, 10.145, 16.159], [9.5, 9.436, 18.733], [5.687, 5.962, 20.203], [2.991, 4.356, 18.16], [0.409, 5.152, 16.823], [2.911, 7.817, 11.811], [8.406, 0.326, 15.178], [3.983, 2.076, 17.302], [6.407, 6.695, 16.106], [8.084, 7.832, 18.25], [7.166, 6.917, 13.972], [6.982, 4.353, 15.404], [2.417, 5.29, 15.938], [9.699, 2.258, 16.436], [8.627, 1.195, 12.895], [0.124, 7.826, 18.242], [8.788, 4.802, 11.729], [9.259, 4.329, 15.444], [9.776, 8.48, 11.63], [6.314, 0.852, 13.338], [0.469, 7.875, 13.049], [5.567, 3.36, 14.36], [2.538, 8.376, 14.535], [0.856, 4.989, 11.472], [5.751, 2.571, 19.295], [9.356, 2.332, 18.55]]}, "structure_after_r2SCAN": {"cell_angstrom": [10.5, 10.5, 29.0], "elements": "Si Si O O O O Si Si O Si Si Si O O Si O O O O O Si Si Si O Si Si O O Si Si O Si O O O O O Si Si O O O O O O O O O O O Si O Si O O O Si O O O Si O O O O O O O O Si Si O O O O O O O O Hf Hf O Hf Hf O O Hf O O Hf Hf O O O Hf O O O O O O O Hf O O Hf Hf Hf Hf O O Hf Hf O O O Hf Hf O O O O O O Hf O O Hf Hf O O O O Hf O O Hf O O O Hf O Hf O O O O O Ce Ce O O O Ce O Ce O O Ce Sc O O Ce O O O Sc", "tags": "01010001011101111101010101100000111011110001101110110101101000011001101012222211222222211221121212121111111222211221222111212212121221111122111111111111111111111111111", "positions_angstrom": [[0.085, 1.847, 6.116], [1.344, 8.507, 9.225], [5.733, 1.923, 8.779], [4.44, 1.636, 11.627], [9.48, 2.924, 5.485], [9.494, 8.159, 6.056], [8.336, 3.964, 6.112], [9.92, 0.621, 15.512], [6.788, 7.422, 5.826], [3.183, 2.544, 11.125], [6.966, 1.678, 9.751], [1.442, 0.182, 11.269], [6.843, 3.628, 5.537], [4.097, 6.027, 16.575], [5.865, 6.062, 13.143], [2.176, 10.43, 12.67], [7.083, 5.464, 9.888], [5.956, 4.631, 17.905], [8.656, 5.58, 6.008], [6.292, 4.646, 12.368], [0.212, 9.227, 6.407], [10.034, 4.748, 10.637], [4.4, 2.756, 8.384], [8.697, 5.907, 16.304], [8.275, 7.118, 6.488], [8.216, 6.644, 9.568], [2.022, 9.773, 10.033], [4.267, 8.167, 5.045], [3.259, 9.254, 5.795], [3.869, 7.798, 8.163], [1.657, 8.867, 5.684], [5.261, 3.991, 5.798], [8.593, 3.868, 18.213], [9.617, 5.773, 9.479], [2.925, 3.617, 12.322], [4.216, 2.88, 5.173], [5.296, 6.942, 11.936], [4.388, 8.057, 11.228], [7.322, 4.486, 11.152], [3.661, 3.253, 9.733], [1.594, 2.156, 5.567], [10.28, 0.24, 5.92], [2.362, 7.375, 8.591], [4.619, 7.996, 9.609], [10.3, -0.062, 11.453], [8.092, 7.309, 8.108], [4.831, 9.499, 11.812], [1.821, 1.723, 10.857], [8.372, 1.466, 9.02], [3.715, 9.208, 7.366], [5.504, 0.432, 11.9], [8.167, 7.695, 10.764], [5.203, 6.975, 5.724], [7.194, 2.918, 10.78], [8.313, 3.641, 7.692], [0.074, 1.001, 14.049], [2.083, 7.527, 13.145], [0.012, 2.103, 7.718], [0.391, 7.787, 10.251], [4.516, 6.73, 7.164], [3.172, 1.799, 5.844], [5.078, 5.465, 5.098], [3.427, 1.845, 7.455], [2.31, 5.918, 13.465], [9.993, 3.3, 9.924], [3.462, 0.288, 5.288], [4.916, 3.97, 7.41], [0.815, 4.009, 14.043], [6.702, 0.431, 10.749], [9.313, 2.744, 8.586], [1.67, 4.563, 12.804], [0.502, 9.185, 8.026], [4.9, 5.392, 14.253], [4.328, 3.874, 22.098], [1.851, 2.119, 23.856], [4.66, 5.624, 23.91], [9.91, 2.117, 23.911], [1.851, 5.622, 23.857], [3.808, 3.268, 15.582], [9.464, 5.8, 18.294], [3.217, 9.121, 22.383], [7.1, 9.123, 23.855], [5.805, 7.37, 23.485], [0.553, 3.866, 23.486], [4.327, 0.372, 22.099], [1.8, 7.372, 21.898], [0.552, 7.368, 23.484], [5.43, -0.034, 17.909], [2.925, 2.087, 20.254], [0.556, 0.367, 23.486], [8.468, 9.12, 22.383], [10.536, 0.29, 18.454], [8.273, 5.69, 20.103], [9.58, 0.369, 22.098], [1.567, 0.439, 19.796], [7.05, 7.368, 21.898], [7.992, 0.136, 18.029], [1.851, 9.119, 23.856], [2.93, 9.135, 20.303], [7.102, 5.623, 23.858], [8.197, 9.156, 20.249], [8.336, 2.784, 13.637], [6.942, 3.945, 19.562], [3.251, 0.664, 15.656], [5.458, 7.412, 18.298], [1.517, 7.303, 19.791], [1.845, 3.826, 19.816], [3.216, 5.624, 22.383], [5.802, 0.37, 23.486], [4.659, 9.12, 23.91], [7.098, 2.119, 23.855], [4.148, 9.034, 18.722], [6.838, 7.382, 19.83], [9.91, 5.618, 23.908], [1.8, 3.871, 21.9], [2.934, 7.388, 18.4], [8.467, 2.117, 22.384], [8.467, 5.618, 22.383], [4.657, 2.124, 23.911], [5.926, 1.642, 15.975], [0.506, 2.393, 19.576], [0.527, 5.425, 19.612], [9.578, 3.866, 22.099], [0.447, 9.059, 20.167], [3.217, 2.123, 22.383], [7.05, 0.37, 21.899], [2.882, 0.181, 18.287], [5.802, 3.872, 23.487], [1.968, 10.171, 14.649], [7.047, 3.872, 21.9], [5.645, 9.19, 20.1], [1.8, 0.373, 21.898], [9.578, 7.369, 22.096], [4.329, 5.685, 18.656], [6.272, 8.598, 15.904], [2.991, 5.613, 20.28], [6.726, 0.444, 19.739], [8.155, 2.002, 20.171], [4.328, 7.372, 22.096], [9.91, 9.118, 23.91], [6.805, -0.121, 16.356], [0.416, 9.953, 15.977], [9.544, 9.091, 18.726], [5.723, 5.609, 20.169], [3.023, 4.022, 18.109], [0.478, 4.794, 16.778], [2.88, 7.759, 11.735], [8.432, 0.085, 15.06], [4.114, 1.837, 17.401], [6.465, 6.451, 16.106], [8.117, 7.479, 18.237], [7.059, 6.738, 13.957], [7.062, 4.172, 15.376], [2.527, 4.994, 15.875], [9.704, 1.972, 16.39], [8.658, 1.099, 12.83], [0.168, 7.49, 18.207], [8.823, 4.757, 11.73], [9.339, 4.094, 15.453], [9.798, 8.392, 11.623], [6.316, 0.833, 13.233], [0.508, 7.834, 13.063], [5.643, 3.117, 14.38], [2.679, 8.317, 14.428], [0.902, 4.952, 11.431], [5.771, 2.195, 19.27], [9.398, 1.978, 18.501]]}, "run_times": ["melt and quench of 2 cells with the learned potential PET-MAD, 64 runs (167 atoms): 2,553 to 7,236 s each on 4 vCPUs (AMD EPYC, Intel Xeon).", "r²SCAN relaxation, 128 runs (167 atoms): 514 to 8,829 s each on 16 vCPUs (AMD EPYC, Intel Xeon).", "HSE06 single point, 4 runs (167 atoms): 463 to 1,348 s each on 16 vCPUs (AMD EPYC, Intel Xeon)."]}